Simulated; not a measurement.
{"series": "A film of a tetragonal (P4mm) perovskite-type crystal (001), 16 cation planes thick, ending in BO₂ below and AO above, at the polar bulk's lattice, between Co-ended CoAl(001) electrodes", "what_changes": "the film", "about": "These values are gathered from the members' own records, and the series may have further members that aren't given here. A pair of members is compared in the methods that have both. The methods disagree on it if two put it in opposite orders, each by more than any stated margin, and it's otherwise too close to tell if one is within that margin. Signs are counted likewise. A percentage is null where the mean size is within the margin. Agreement between methods doesn't show that they're right.", "quantities": [{"quantity": "the electron barrier at the top electrode, with the polarisation pointing towards it, with HSE06's band edges, in eV", "methods_and_checks": ["Each is a shorted, periodic stack at 0 K, relaxed in r²SCAN+rVV10 in VASP from one domain, with interfaces that the learned potential PET-MAD proposed. The other methods are single points on that structure. The electrodes are strained onto the film, by amounts and in cells that can differ between members. An alloy is one ordered arrangement. A stack with an electrode of pure Fe, Co or Ni has collinear spin, and any other has no spin, even if it's magnetic. A barrier is the distance from the Fermi level to the film's band edge, extrapolated to its outermost cations along the straight line of the electrostatic potential at its middle's atoms, whose slope is the field. In a polar (001) fluorite that line is fitted with a tail from each face, which falls to 31% a plane, so its field is the one that the middle would have without the faces' distortions. The values with HSE06's edges are r²SCAN+rVV10's, moved by HSE06's shift of the edge in the film's bulk, so for one bulk their changes are r²SCAN+rVV10's own. These ideal interfaces miss our marks against measured ones, which are rough, oxidised and full of defects. Our 52 barriers with HSE06's edges are a mean of 0.6 eV (28%) off, counting three that we couldn't calculate as wholly wrong, and their changes between electrodes 0.47 eV (94%), with 71% of signs right. In GaN the Fermi level always came out too near the valence band, by up to 1.2 eV. In our own tests, HSE06 in the whole stack differed from its edges alone by a mean of 0.15 eV, and by up to 0.7 (25%). An electrode twice as thick moved two stacks' barriers by up to 0.07 eV (3%), and Quantum ESPRESSO matched VASP's PBEsol barriers to a mean of 0.01 eV (under 1%). Faces of nearly the same energy can have very different barriers, and the search can miss a lower one. Between HfO₂, Hf₀.₅Zr₀.₅O₂ and ZrO₂ on one electrode, beyond the usual shift between those films, 30% of the barriers differed by over 0.25 eV (14% of their mean), and the worst by 2.5 eV, which can reverse the change on switching. So such a difference may come from the face that was found, and not from the film or electrode."]}, {"quantity": "the electron barrier at the top electrode, with the polarisation pointing towards it, in eV", "methods_and_checks": ["Each is a shorted, periodic stack at 0 K, relaxed in r²SCAN+rVV10 in VASP from one domain, with interfaces that the learned potential PET-MAD proposed. The other methods are single points on that structure. The electrodes are strained onto the film, by amounts and in cells that can differ between members. An alloy is one ordered arrangement. A stack with an electrode of pure Fe, Co or Ni has collinear spin, and any other has no spin, even if it's magnetic. A barrier is the distance from the Fermi level to the film's band edge, extrapolated to its outermost cations along the straight line of the electrostatic potential at its middle's atoms, whose slope is the field. In a polar (001) fluorite that line is fitted with a tail from each face, which falls to 31% a plane, so its field is the one that the middle would have without the faces' distortions. These ideal interfaces miss our marks against measured ones, which are rough, oxidised and full of defects. Our 52 barriers with HSE06's edges are a mean of 0.6 eV (28%) off, counting three that we couldn't calculate as wholly wrong, and their changes between electrodes 0.47 eV (94%), with 71% of signs right. In GaN the Fermi level always came out too near the valence band, by up to 1.2 eV. In our own tests, HSE06 in the whole stack differed from its edges alone by a mean of 0.15 eV, and by up to 0.7 (25%). An electrode twice as thick moved two stacks' barriers by up to 0.07 eV (3%), and Quantum ESPRESSO matched VASP's PBEsol barriers to a mean of 0.01 eV (under 1%). Faces of nearly the same energy can have very different barriers, and the search can miss a lower one. Between HfO₂, Hf₀.₅Zr₀.₅O₂ and ZrO₂ on one electrode, beyond the usual shift between those films, 30% of the barriers differed by over 0.25 eV (14% of their mean), and the worst by 2.5 eV, which can reverse the change on switching. So such a difference may come from the face that was found, and not from the film or electrode."], "members": [{"member": "BaTiO₃", "note": "Its cell has 16 Å², with an electrode strained by up to 0%. It has doubts on the k-mesh and spin. ", "r²SCAN+rVV10": -0.21, "PBEsol": -0.2, "LDA": -0.21, "RPBE": -0.2}, {"member": "KNbO₃", "note": "Its cell has 16 Å², with an electrode strained by up to 0%. Polarised downwards: Its polarisation reversed. It has doubts on the k-mesh and spin. ", "r²SCAN+rVV10": -0.17, "PBEsol": -0.24, "LDA": -0.23, "RPBE": -0.22}, {"member": "PbTiO₃", "note": "Its cell has 15 Å², with an electrode strained by up to 3%. It has doubts on the k-mesh and spin. ", "r²SCAN+rVV10": -0.2, "PBEsol": -0.2, "LDA": -0.21, "RPBE": -0.21}, {"member": "PbZr₀.₅Ti₀.₅O₃", "note": "Its cell has 32 Å², with an electrode strained by up to 0%. It has no rotation axis, so its faces can slide as they relax. It has doubts on the k-mesh, spin, carriers that may spill into the film in r²SCAN+rVV10 and a band edge that may pin a lower method.", "r²SCAN+rVV10": 0.4, "PBEsol": 0.3, "LDA": 0.26, "RPBE": 0.3}], "agreement": {"all methods": {"on_each_member's_sign": {"agree": 4, "disagree": 0}, "on_each_pair's_order": {"agree": 3, "disagree": 0, "too_close_to_tell": 3}}, "PBEsol against r²SCAN+rVV10": {"on_each_member's_sign": {"agree": 4, "disagree": 0}, "on_each_pair's_order": {"agree": 3, "disagree": 0, "too_close_to_tell": 3}, "mean_difference": -0.04, "mean_absolute_difference_as_percent_of_the_mean_size": 18.4, "mean_absolute_difference_in_changes_between_members_as_percent_of_their_mean_size": 21.5}, "LDA against r²SCAN+rVV10": {"on_each_member's_sign": {"agree": 4, "disagree": 0}, "on_each_pair's_order": {"agree": 3, "disagree": 0, "too_close_to_tell": 3}, "mean_difference": -0.0525, "mean_absolute_difference_as_percent_of_the_mean_size": 21.4, "mean_absolute_difference_in_changes_between_members_as_percent_of_their_mean_size": 25.3}, "RPBE against r²SCAN+rVV10": {"on_each_member's_sign": {"agree": 4, "disagree": 0}, "on_each_pair's_order": {"agree": 3, "disagree": 0, "too_close_to_tell": 3}, "mean_difference": -0.0375, "mean_absolute_difference_as_percent_of_the_mean_size": 17.3, "mean_absolute_difference_in_changes_between_members_as_percent_of_their_mean_size": 19.9}}}, {"quantity": "the electron barrier at the top electrode, with the polarisation pointing away from it, with HSE06's band edges, in eV", "methods_and_checks": ["Each is a shorted, periodic stack at 0 K, relaxed in r²SCAN+rVV10 in VASP from one domain, with interfaces that the learned potential PET-MAD proposed. The other methods are single points on that structure. The electrodes are strained onto the film, by amounts and in cells that can differ between members. An alloy is one ordered arrangement. A stack with an electrode of pure Fe, Co or Ni has collinear spin, and any other has no spin, even if it's magnetic. A barrier is the distance from the Fermi level to the film's band edge, extrapolated to its outermost cations along the straight line of the electrostatic potential at its middle's atoms, whose slope is the field. In a polar (001) fluorite that line is fitted with a tail from each face, which falls to 31% a plane, so its field is the one that the middle would have without the faces' distortions. The values with HSE06's edges are r²SCAN+rVV10's, moved by HSE06's shift of the edge in the film's bulk, so for one bulk their changes are r²SCAN+rVV10's own. These ideal interfaces miss our marks against measured ones, which are rough, oxidised and full of defects. Our 52 barriers with HSE06's edges are a mean of 0.6 eV (28%) off, counting three that we couldn't calculate as wholly wrong, and their changes between electrodes 0.47 eV (94%), with 71% of signs right. In GaN the Fermi level always came out too near the valence band, by up to 1.2 eV. In our own tests, HSE06 in the whole stack differed from its edges alone by a mean of 0.15 eV, and by up to 0.7 (25%). An electrode twice as thick moved two stacks' barriers by up to 0.07 eV (3%), and Quantum ESPRESSO matched VASP's PBEsol barriers to a mean of 0.01 eV (under 1%). Faces of nearly the same energy can have very different barriers, and the search can miss a lower one. Between HfO₂, Hf₀.₅Zr₀.₅O₂ and ZrO₂ on one electrode, beyond the usual shift between those films, 30% of the barriers differed by over 0.25 eV (14% of their mean), and the worst by 2.5 eV, which can reverse the change on switching. So such a difference may come from the face that was found, and not from the film or electrode."], "members": [{"member": "BaTiO₃", "note": "Its cell has 16 Å², with an electrode strained by up to 0%. It has doubts on the k-mesh and spin. ", "HSE06's edges on r²SCAN+rVV10's line-up": 0.92}, {"member": "PbTiO₃", "note": "Its cell has 15 Å², with an electrode strained by up to 3%. It has doubts on the k-mesh and spin. ", "HSE06's edges on r²SCAN+rVV10's line-up": 1.11}, {"member": "PbZr₀.₅Ti₀.₅O₃", "note": "Its cell has 32 Å², with an electrode strained by up to 0%. It has no rotation axis, so its faces can slide as they relax. It has doubts on the k-mesh, spin, carriers that may spill into the film in r²SCAN+rVV10 and a band edge that may pin a lower method.", "HSE06's edges on r²SCAN+rVV10's line-up": 1.78}]}, {"quantity": "the electron barrier at the top electrode, with the polarisation pointing away from it, in eV", "methods_and_checks": ["Each is a shorted, periodic stack at 0 K, relaxed in r²SCAN+rVV10 in VASP from one domain, with interfaces that the learned potential PET-MAD proposed. The other methods are single points on that structure. The electrodes are strained onto the film, by amounts and in cells that can differ between members. An alloy is one ordered arrangement. A stack with an electrode of pure Fe, Co or Ni has collinear spin, and any other has no spin, even if it's magnetic. A barrier is the distance from the Fermi level to the film's band edge, extrapolated to its outermost cations along the straight line of the electrostatic potential at its middle's atoms, whose slope is the field. In a polar (001) fluorite that line is fitted with a tail from each face, which falls to 31% a plane, so its field is the one that the middle would have without the faces' distortions. These ideal interfaces miss our marks against measured ones, which are rough, oxidised and full of defects. Our 52 barriers with HSE06's edges are a mean of 0.6 eV (28%) off, counting three that we couldn't calculate as wholly wrong, and their changes between electrodes 0.47 eV (94%), with 71% of signs right. In GaN the Fermi level always came out too near the valence band, by up to 1.2 eV. In our own tests, HSE06 in the whole stack differed from its edges alone by a mean of 0.15 eV, and by up to 0.7 (25%). An electrode twice as thick moved two stacks' barriers by up to 0.07 eV (3%), and Quantum ESPRESSO matched VASP's PBEsol barriers to a mean of 0.01 eV (under 1%). Faces of nearly the same energy can have very different barriers, and the search can miss a lower one. Between HfO₂, Hf₀.₅Zr₀.₅O₂ and ZrO₂ on one electrode, beyond the usual shift between those films, 30% of the barriers differed by over 0.25 eV (14% of their mean), and the worst by 2.5 eV, which can reverse the change on switching. So such a difference may come from the face that was found, and not from the film or electrode."], "members": [{"member": "BaTiO₃", "note": "Its cell has 16 Å², with an electrode strained by up to 0%. It has doubts on the k-mesh and spin. ", "r²SCAN+rVV10": 0.52, "PBEsol": 0.38, "LDA": 0.34, "RPBE": 0.43}, {"member": "PbTiO₃", "note": "Its cell has 15 Å², with an electrode strained by up to 3%. It has doubts on the k-mesh and spin. ", "r²SCAN+rVV10": 0.59, "PBEsol": 0.53, "LDA": 0.51}, {"member": "PbZr₀.₅Ti₀.₅O₃", "note": "Its cell has 32 Å², with an electrode strained by up to 0%. It has no rotation axis, so its faces can slide as they relax. It has doubts on the k-mesh, spin, carriers that may spill into the film in r²SCAN+rVV10 and a band edge that may pin a lower method.", "r²SCAN+rVV10": 1.48, "PBEsol": 1.28, "LDA": 1.25, "RPBE": 1.32}]}, {"quantity": "the upward polarisation in the film's middle, as a share of the bulk's at the same strain, after relaxing from the upward state", "methods_and_checks": ["Each is a shorted, periodic stack at 0 K, relaxed in r²SCAN+rVV10 in VASP from one domain, with interfaces that the learned potential PET-MAD proposed. The other methods are single points on that structure. The electrodes are strained onto the film, by amounts and in cells that can differ between members. An alloy is one ordered arrangement. A stack with an electrode of pure Fe, Co or Ni has collinear spin, and any other has no spin, even if it's magnetic. The barriers' changes on switching also miss our mark. Eight are a mean of 0.7 eV (130%) from measured ones, which is worse than guessing no change. SrRuO₃'s screening length on BaTiO₃ is 2.1 and 3.4 times two measured ones. An electrode twice as thick moved two stacks' changes by 0.05 eV (14 and 10%). Faces of nearly the same energy can have very different barriers, and the search can miss a lower one. Between HfO₂, Hf₀.₅Zr₀.₅O₂ and ZrO₂ on one electrode, beyond the usual shift between those films, 30% of the barriers differed by over 0.25 eV (14% of their mean), and the worst by 2.5 eV, which can reverse the change on switching. So such a difference may come from the face that was found, and not from the film or electrode."], "members": [{"member": "BaTiO₃", "note": "Its cell has 16 Å², with an electrode strained by up to 0%. It has doubts on the k-mesh and spin. "}, {"member": "KNbO₃", "note": "Its cell has 16 Å², with an electrode strained by up to 0%. Polarised downwards: Its polarisation reversed. It has doubts on the k-mesh and spin. ", "r²SCAN+rVV10": 0.81}, {"member": "PbTiO₃", "note": "Its cell has 15 Å², with an electrode strained by up to 3%. It has doubts on the k-mesh and spin. ", "r²SCAN+rVV10": 0.8}, {"member": "PbZr₀.₅Ti₀.₅O₃", "note": "Its cell has 32 Å², with an electrode strained by up to 0%. It has no rotation axis, so its faces can slide as they relax. It has doubts on the k-mesh, spin, carriers that may spill into the film in r²SCAN+rVV10 and a band edge that may pin a lower method.", "r²SCAN+rVV10": 0.92}]}, {"quantity": "the downward polarisation in the film's middle, as a share of the bulk's at the same strain, after relaxing from the downward state", "methods_and_checks": ["Each is a shorted, periodic stack at 0 K, relaxed in r²SCAN+rVV10 in VASP from one domain, with interfaces that the learned potential PET-MAD proposed. The other methods are single points on that structure. The electrodes are strained onto the film, by amounts and in cells that can differ between members. An alloy is one ordered arrangement. A stack with an electrode of pure Fe, Co or Ni has collinear spin, and any other has no spin, even if it's magnetic. The barriers' changes on switching also miss our mark. Eight are a mean of 0.7 eV (130%) from measured ones, which is worse than guessing no change. SrRuO₃'s screening length on BaTiO₃ is 2.1 and 3.4 times two measured ones. An electrode twice as thick moved two stacks' changes by 0.05 eV (14 and 10%). Faces of nearly the same energy can have very different barriers, and the search can miss a lower one. Between HfO₂, Hf₀.₅Zr₀.₅O₂ and ZrO₂ on one electrode, beyond the usual shift between those films, 30% of the barriers differed by over 0.25 eV (14% of their mean), and the worst by 2.5 eV, which can reverse the change on switching. So such a difference may come from the face that was found, and not from the film or electrode."], "members": [{"member": "BaTiO₃", "note": "Its cell has 16 Å², with an electrode strained by up to 0%. It has doubts on the k-mesh and spin. ", "r²SCAN+rVV10": 0.81}, {"member": "KNbO₃", "note": "Its cell has 16 Å², with an electrode strained by up to 0%. Polarised downwards: Its polarisation reversed. It has doubts on the k-mesh and spin. ", "r²SCAN+rVV10": -0.82}, {"member": "PbTiO₃", "note": "Its cell has 15 Å², with an electrode strained by up to 3%. It has doubts on the k-mesh and spin. ", "r²SCAN+rVV10": 0.84}, {"member": "PbZr₀.₅Ti₀.₅O₃", "note": "Its cell has 32 Å², with an electrode strained by up to 0%. It has no rotation axis, so its faces can slide as they relax. It has doubts on the k-mesh, spin, carriers that may spill into the film in r²SCAN+rVV10 and a band edge that may pin a lower method.", "r²SCAN+rVV10": 0.88}]}, {"quantity": "the top electrode's electron barrier with the polarisation pointing away from it, less that with it pointing towards it, in eV", "methods_and_checks": ["Each is a shorted, periodic stack at 0 K, relaxed in r²SCAN+rVV10 in VASP from one domain, with interfaces that the learned potential PET-MAD proposed. The other methods are single points on that structure. The electrodes are strained onto the film, by amounts and in cells that can differ between members. An alloy is one ordered arrangement. A stack with an electrode of pure Fe, Co or Ni has collinear spin, and any other has no spin, even if it's magnetic. A barrier is the distance from the Fermi level to the film's band edge, extrapolated to its outermost cations along the straight line of the electrostatic potential at its middle's atoms, whose slope is the field. In a polar (001) fluorite that line is fitted with a tail from each face, which falls to 31% a plane, so its field is the one that the middle would have without the faces' distortions. A cubic electrode on a perovskite starts from one registry in both polarities, and otherwise each polarity has its own lowest interfaces. A change in their bonding can outweigh the imperfect screening, and reverse the sign. The barriers' changes on switching also miss our mark. Eight are a mean of 0.7 eV (130%) from measured ones, which is worse than guessing no change. SrRuO₃'s screening length on BaTiO₃ is 2.1 and 3.4 times two measured ones. An electrode twice as thick moved two stacks' changes by 0.05 eV (14 and 10%). Faces of nearly the same energy can have very different barriers, and the search can miss a lower one. Between HfO₂, Hf₀.₅Zr₀.₅O₂ and ZrO₂ on one electrode, beyond the usual shift between those films, 30% of the barriers differed by over 0.25 eV (14% of their mean), and the worst by 2.5 eV, which can reverse the change on switching. So such a difference may come from the face that was found, and not from the film or electrode."], "members": [{"member": "BaTiO₃", "note": "Its cell has 16 Å², with an electrode strained by up to 0%. It has doubts on the k-mesh and spin. "}, {"member": "PbTiO₃", "note": "Its cell has 15 Å², with an electrode strained by up to 3%. It has doubts on the k-mesh and spin. "}, {"member": "PbZr₀.₅Ti₀.₅O₃", "note": "Its cell has 32 Å², with an electrode strained by up to 0%. It has no rotation axis, so its faces can slide as they relax. It has doubts on the k-mesh, spin, carriers that may spill into the film in r²SCAN+rVV10 and a band edge that may pin a lower method.", "r²SCAN+rVV10": 1.08, "PBEsol": 0.98, "LDA": 0.99, "RPBE": 1.02}]}, {"quantity": "the top electrode's effective screening length, in Å", "methods_and_checks": ["Each is a shorted, periodic stack at 0 K, relaxed in r²SCAN+rVV10 in VASP from one domain, with interfaces that the learned potential PET-MAD proposed. The other methods are single points on that structure. The electrodes are strained onto the film, by amounts and in cells that can differ between members. An alloy is one ordered arrangement. A stack with an electrode of pure Fe, Co or Ni has collinear spin, and any other has no spin, even if it's magnetic. A barrier is the distance from the Fermi level to the film's band edge, extrapolated to its outermost cations along the straight line of the electrostatic potential at its middle's atoms, whose slope is the field. In a polar (001) fluorite that line is fitted with a tail from each face, which falls to 31% a plane, so its field is the one that the middle would have without the faces' distortions. The effective screening length is ε₀ times the barrier's change on switching, over the displacement field's. A cubic electrode on a perovskite starts from one registry in both polarities, and otherwise each polarity has its own lowest interfaces. A change in their bonding can outweigh the imperfect screening, and reverse the sign. The barriers' changes on switching also miss our mark. Eight are a mean of 0.7 eV (130%) from measured ones, which is worse than guessing no change. SrRuO₃'s screening length on BaTiO₃ is 2.1 and 3.4 times two measured ones. An electrode twice as thick moved two stacks' changes by 0.05 eV (14 and 10%). Faces of nearly the same energy can have very different barriers, and the search can miss a lower one. Between HfO₂, Hf₀.₅Zr₀.₅O₂ and ZrO₂ on one electrode, beyond the usual shift between those films, 30% of the barriers differed by over 0.25 eV (14% of their mean), and the worst by 2.5 eV, which can reverse the change on switching. So such a difference may come from the face that was found, and not from the film or electrode."], "members": [{"member": "BaTiO₃", "note": "Its cell has 16 Å², with an electrode strained by up to 0%. It has doubts on the k-mesh and spin. "}, {"member": "PbTiO₃", "note": "Its cell has 15 Å², with an electrode strained by up to 3%. It has doubts on the k-mesh and spin. "}, {"member": "PbZr₀.₅Ti₀.₅O₃", "note": "Its cell has 32 Å², with an electrode strained by up to 0%. It has no rotation axis, so its faces can slide as they relax. It has doubts on the k-mesh, spin, carriers that may spill into the film in r²SCAN+rVV10 and a band edge that may pin a lower method.", "r²SCAN+rVV10": 0.065}]}, {"quantity": "the built-in voltage, as the top's electron barrier less the bottom's at no displacement field, in V", "methods_and_checks": ["Each is a shorted, periodic stack at 0 K, relaxed in r²SCAN+rVV10 in VASP from one domain, with interfaces that the learned potential PET-MAD proposed. The other methods are single points on that structure. The electrodes are strained onto the film, by amounts and in cells that can differ between members. An alloy is one ordered arrangement. A stack with an electrode of pure Fe, Co or Ni has collinear spin, and any other has no spin, even if it's magnetic. A barrier is the distance from the Fermi level to the film's band edge, extrapolated to its outermost cations along the straight line of the electrostatic potential at its middle's atoms, whose slope is the field. In a polar (001) fluorite that line is fitted with a tail from each face, which falls to 31% a plane, so its field is the one that the middle would have without the faces' distortions. The four built-in voltages that we checked against measurements were a mean of 1.3 V (about 190%) off, and two had the wrong sign. Faces of nearly the same energy can have very different barriers, and the search can miss a lower one. Between HfO₂, Hf₀.₅Zr₀.₅O₂ and ZrO₂ on one electrode, beyond the usual shift between those films, 30% of the barriers differed by over 0.25 eV (14% of their mean), and the worst by 2.5 eV, which can reverse the change on switching. So such a difference may come from the face that was found, and not from the film or electrode."], "members": [{"member": "BaTiO₃", "note": "Its cell has 16 Å², with an electrode strained by up to 0%. It has doubts on the k-mesh and spin. "}, {"member": "PbTiO₃", "note": "Its cell has 15 Å², with an electrode strained by up to 3%. It has doubts on the k-mesh and spin. "}, {"member": "PbZr₀.₅Ti₀.₅O₃", "note": "Its cell has 32 Å², with an electrode strained by up to 0%. It has no rotation axis, so its faces can slide as they relax. It has doubts on the k-mesh, spin, carriers that may spill into the film in r²SCAN+rVV10 and a band edge that may pin a lower method.", "PBEsol": 0.23, "LDA": 0.23, "RPBE": 0.22}]}, {"quantity": "the energy polarised upwards less downwards, in J/m²", "methods_and_checks": ["Each is a shorted, periodic stack at 0 K, relaxed in r²SCAN+rVV10 in VASP from one domain, with interfaces that the learned potential PET-MAD proposed. The other methods are single points on that structure. The electrodes are strained onto the film, by amounts and in cells that can differ between members. An alloy is one ordered arrangement. A stack with an electrode of pure Fe, Co or Ni has collinear spin, and any other has no spin, even if it's magnetic. These energies have no measured values to be checked against. Faces of nearly the same energy can have very different barriers, and the search can miss a lower one. Between HfO₂, Hf₀.₅Zr₀.₅O₂ and ZrO₂ on one electrode, beyond the usual shift between those films, 30% of the barriers differed by over 0.25 eV (14% of their mean), and the worst by 2.5 eV, which can reverse the change on switching. So such a difference may come from the face that was found, and not from the film or electrode."], "members": [{"member": "BaTiO₃", "note": "Its cell has 16 Å², with an electrode strained by up to 0%. It has doubts on the k-mesh and spin. "}, {"member": "PbTiO₃", "note": "Its cell has 15 Å², with an electrode strained by up to 3%. It has doubts on the k-mesh and spin. ", "r²SCAN+rVV10": 0.38, "PBEsol": 0.36, "LDA": 0.57, "RPBE": -0.11}, {"member": "PbZr₀.₅Ti₀.₅O₃", "note": "Its cell has 32 Å², with an electrode strained by up to 0%. It has no rotation axis, so its faces can slide as they relax. It has doubts on the k-mesh, spin, carriers that may spill into the film in r²SCAN+rVV10 and a band edge that may pin a lower method.", "r²SCAN+rVV10": 0.16, "PBEsol": 0.12, "LDA": 0.29}]}]}